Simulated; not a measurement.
{"formula": "BaPd2As2", "space_group": "I4/mmm", "property": "relaxed structure and ground state", "method": {"name": "LDA", "program": "dft", "in_general": "The crystal is relaxed with density functional theory in a plane-wave PAW code, using LDA, the local density approximation, with spin. DFT starts from a learned potential's guess (PET-MAD or PET-OMat) where that lies near the starting structure, and from the starting structure too where the guess goes far. A few collinear magnetic orders are tried wherever a moment survives, and the relaxation keeps the starting symmetry unless such an order lowers it. All this is at 0 K, for perfectly ordered crystals, without zero-point energy, spin–orbit coupling, a Hubbard U or long-range dispersion forces.", "caveats": ["Its PAW files were made for PBE, and in tests two programs' LDA formation energies typically differed by 0.01 eV per atom, and by 0.02 in oxides."]}, "structure": {"cell": {"a": 4.409, "c": 10.29}, "sites": [["Ba", "2a", 0, 0, 0], ["Pd", "4d", 0, 0.5, 0.25], ["As", "4e", 0, 0, 0.3703]], "relaxed_in": "LDA", "starting_structure": "a calculated one from the Materials Project", "before_relaxation": {"space_group": "I4/mmm", "cell": {"a": 4.531, "c": 10.696}, "sites": [["Ba", "2a", 0, 0, 0], ["Pd", "4d", 0, 0.5, 0.25], ["As", "4e", 0, 0, 0.3681]]}}, "values": {"volume_Å3_per_atom": 20.0, "density_g_per_cm3": 8.3, "formation_energy_eV_per_atom": -0.803, "band_gap_eV": 0.0, "magnetic_order": "none"}, "notes_on_the_results": {"notes": ["Relaxed BaPd₂As₂: space group I4/mmm, 5 atoms in the primitive cell, 20.00 Å³ per atom, 8.30 g/cm³", "Neighbours: Ba has 8 Pd at 3.39 Å and 8 As at 3.39 Å [2 more As at 3.81 Å]. Pd has 4 As at 2.53 Å, 4 Pd at 3.12 Å and 4 Ba at 3.39 Å [PdAs₄ tetrahedron, angles 104 to 121°]. As has 4 Pd at 2.53 Å, 1 As at 2.67 Å and 4 Ba at 3.39 Å.", "Formation energy: −0.803 eV per atom, from bcc Ba (space group Im-3m), fcc Pd (space group Fm-3m) and grey As (space group R-3m).", "Magnetism: no moments. No lower state came from starting with parallel spins.", "Band gap (LDA): none, so it is a metal. The density of states at the Fermi level, averaged over about 0.1 eV, is 0.42 per eV per atom."]}, "run_times": {"this_calculation": ["The learned potential PET-MAD, first guess at the structure, which DFT may not use (5 atoms): 16 s on 4 vCPUs (Intel Xeon).", "LDA single point, 5 runs (5 atoms): from 5 s (75 k-points, spin-polarised) to 15 s (400 k-points, spin-polarised, light settings) on 4 vCPUs, summing to 38 s.", "LDA relaxation, 2 runs (5 atoms): 12 s (400 k-points, 5 steps) and 19 s (864 k-points, 4 steps) on 4 vCPUs (Intel Xeon).", "LDA single point with band energies (5 atoms, 512 k-points, bands at 199 k-points): 24 s on 4 vCPUs (Intel Xeon).", "Together these used 7.3 vCPU-minutes."]}}